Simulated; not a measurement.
{"formula": "Cu2Cr3HfSe8", "space_group": "R-3m", "property": "magnetic moments under pressure", "method": {"name": "r²SCAN, from cells of slightly less and more volume with the shape and atoms relaxed, at 0 K", "program": "dft", "known_error": "In our tests of r²SCAN on three strongly magnetic metals, the net moment's fall with pressure was within 12% of the measured one in two of them, but three times too small in YFe₂, and in 29 crystals whose d ln m/d ln V was 1 or more, another meta-GGA found no magnetic order in half, and typically differed by a factor of two in the rest."}, "notes": ["The values leave out spin–orbit coupling.", "The remaining notes are on the crystal's structure and ground state.", "Without a U, r²SCAN can turn an insulating sulfide or selenide with moments into a metal, as r²SCAN did GaV₄S₈ in our tests, though most such metals had no gap in HSE06 either.", "r²SCAN can give a metal moments that are too large, or that the real one lacks, and can choose the wrong order."], "caution": "The crystal's structure or ground state is in some doubt; see the notes after the results.", "structure": {"cell": {"a": 7.492, "c": 18.017}, "sites": [["Cu", "6c", 0, 0, 0.3733], ["Cr", "9d", 0.5, 0, 0.5], ["Hf", "3a", 0, 0, 0], ["Se", "6c", 0, 0, 0.2415], ["Se", "18h", 0.1622, 0.8378, 0.0889]], "relaxed_in": "r²SCAN", "starting_structure": "a guess, made by putting other elements into another crystal's structure, and relaxing or resizing it with learned potentials"}, "values": {"log_moment_slope_with_log_volume": 0.57, "hydrostatic_bulk_modulus_GPa": 78.1}, "ground_state": {"method": "r²SCAN", "program": "dft", "energy_above_hull_meV_per_atom": 6, "magnetic_order": "ferromagnetic", "kind_of_order_is_decided_in_this_method": false}, "notes_on_the_results": {"notes": ["With 2% less and more volume (steps of 0.02 in ln V), and the shape and atoms relaxed, in the same magnetic order, the pressure changes by +1.64 and −1.49 GPa, which is a bulk modulus of 78.1 GPa. Each 1% of volume changes a by 0.32% and c by 0.35%.", "The integral of the spin density's size, which is 0.80 μB per atom, changes by −1.12% when squeezed and by +1.15% when stretched, so d ln m/d ln V is 0.57. The net moment changes by −0.009 and +0.005 μB per formula unit.", "The remaining notes are on the crystal's structure and ground state.", "The magnetic order is undecided, since the lowest states are too close to rank with confidence."]}, "run_times": {"this_property": ["r²SCAN relaxation in a fixed cell, 5 runs (14 atoms, 7×7×7 k-mesh, spin-polarised): from 31 s (2 steps) to 54 s (4 steps) on 16 vCPUs (AMD EPYC), summing to 3.6 min."]}}